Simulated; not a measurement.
{"title": "On α-AlF₃(01-12) with one added AlF₃ unit, one Al atom takes 2 CF₃COO in exchange for the surface's halide", "sort": "ligand exchange", "process": "A model of a step in thermal atomic layer etching. Materials and reagents are varied systematically, so this pair needn't be a known or workable etch.", "surface": "α-AlF₃(01-12) with one added AlF₃ unit. The reacting atom is the added Al. It starts with 5 F as neighbours, of which 1 F is terminal.", "notation": "Each energy is that of its equation's right side less the left, so it's negative where energy is released. What isn't in square brackets is a gas.", "series": [{"series": "On fluorides and fluorinated surfaces, a metal atom takes 2 CF₃COO in exchange for the surface's halide", "what_changes": "the surface", "here": "α-AlF₃(01-12) with one added AlF₃ unit"}, {"series": "On surfaces of AlF₃, a metal atom takes 2 CF₃COO in exchange for the surface's halide", "what_changes": "the face or the site", "here": "α-AlF₃(01-12) with one added AlF₃ unit"}, {"series": "On α-AlF₃(01-12) with one added AlF₃ unit, one Al atom takes 2 of an anionic ligand in exchange for the surface's halide", "what_changes": "the ligand", "here": "CF₃COO"}, {"series": "On α-AlF₃(01-12) with one added AlF₃ unit, one Al atom takes one CF₃COO after another", "what_changes": "their number", "here": 2}], "method": {"slab": "The slab was cut from the crystal, at r²SCAN+rVV10's lattice, as a stoichiometric and nonpolar one whose ending the learned potential PET-MAD chose. Both its sides were relaxed in r²SCAN+rVV10 before its lowest atoms were held. One formula unit was then put on top, in the lowest place that the potential found, as a model of a rough surface. For this record DFT relaxed all but the 56 held atoms of the slab's 196 (Al₄₉F₁₄₇), in a periodic cell of 13.87 by 13.87 Å at 88° (1.92 nm²) that is 32.5 Å high.", "dft": "Plane-wave PAW DFT in our DFT code, with a cutoff of 570 eV (around which the plane waves fade out), the Γ point alone, Gaussian smearing of 0.02 eV and a dipole correction. Each gas is one molecule in a box, at the same cutoff. Structures were converged on r²SCAN+rVV10's own forces, to 0.03 eV/Å unless a doubt says otherwise, by our optimiser, in which a learned potential only chooses the next point. Each energy is then a single point with a search for lower electronic states, magnetic ones included. The values in HSE06-D3(BJ), rev-vdW-DF2, RPBE and ωB97M-V are such single points on r²SCAN+rVV10's structures, and not those methods' own minima or saddles. RPBE has no dispersion term, so can put a state that dispersion binds, as it does a large adsorbed molecule, far too high.", "search": "Each changed surface was searched with the potential PET-MAD-S 1.6, learned from r²SCAN without spin, with D3(BJ) added, in 144 to 480 relaxations from random starts, short hot dynamics, ligands placed anew and hops of anions. Only forms in which every ligand is whole and bonded to the reacting atom, and no other metal atom has moved by over 1.6 Å, were counted. Those counts include a deeper search, from new starts and with more moves of anions, for the surface with 2 CF₃COO on its Al atom and 2 F fewer and the surface without its Al atom and 3 F. The vacancy was also searched without the limit on moves, which gained 0.1 eV at most. More starts were then made from these states' forms and their relatives' (with other ligands, or more or fewer, on this slab or a like one), and most were first relaxed and ranked with a second learned potential. Such a start led DFT to the given form of [the surface with 1 CF₃COO on its Al atom and 1 F fewer]. This record's counts and times leave out that ranking, and the starts that weren't kept. Molecules' shapes and spins were searched with the learned potential OrbMol-v2. DFT relaxed the lowest one or few of each, and its own lowest is given. A lower form may exist.", "crystal": "The bulk crystal is AlF₃ in the space group R-3c, relaxed in r²SCAN+rVV10, with a 5×5×5 mesh of k-points."}, "known_errors": ["This sort missed our check against the temperatures at which chlorosilanes and TiCl₄ begin to etch fluoride powders, which tests only an order. Over 17 cases, the energy of an atom's whole removal from one flat face in r²SCAN+rVV10 put 28 of 38 like pairs (74%) in the measured order, where the mark was 75% and chance gives 50%. Those cases rest on seven slabs, and no other ligand or sort of surface was tested.", "A search with twice the effort and another seed led DFT to a form of one of the changed surfaces over 0.1 eV lower in 11 of 46 repeated cases (by up to 1.33 eV). Those repeats were made without any deeper search. On halides, slabs with 1.5 to 2.1 times the atoms changed 12 cases' energies by 0.076 eV on average (2.1% of their mean size), and by at most 0.22. VASP, on the same structures and where it found the same total moments, changed 26 cases' energies by 0.035 eV on average (1.3% of their mean size), and by at most 0.18. A finer k-mesh changed 24 cases' energies by 0.007 eV on average (0.2% of their mean size), and by at most 0.08.", "With two or more ligands on the atom, one search alone can miss a far lower form. ", "Molecules and crystals passed our check of the changes between like cases, against measured or tabulated enthalpies, which include the vibrations that these energies lack. r²SCAN+rVV10's mean errors, with their shares of the enthalpies' mean size, were 0.17 eV (5%) for 19 sublimations of halides, 0.10 eV (9%) for 13 gaseous dimers and adducts, 0.31 eV (33%) for 9 gas reactions that each exchange two to four F for Cl (half of it from InF₃ alone) and 0.33 eV (35%) for 4 reactions that form gaseous acetylacetonates. In the first two groups its values mostly lie above the enthalpies. On r²SCAN+rVV10's structures the four shares were 4, 8, 50 and 52% in HSE06-D3(BJ); 11, 10, 39 and 46% in rev-vdW-DF2; 43, 42, 41 and 53% in RPBE; 4, 5, 35 and 24% in ωB97M-V.", "Energies are electronic ones, extrapolated to no smearing, with no zero-point, thermal or entropy terms and no spin–orbit coupling. They hold for this slab and coverage, and the slab's size wasn't varied for this case.", "These are differences between minima. No barrier was calculated, nor any decomposition of the ligands, and each gas is the one written molecule, though some would condense or form larger ones."], "values": [{"quantity": "energy to take up the last ligand from its acid", "definition": "[the surface with 1 CF₃COO on its Al atom and 1 F fewer] + CF₃COOH → [the surface with 2 CF₃COO on its Al atom and 2 F fewer] + HF", "eV": {"r²SCAN+rVV10": -0.61, "HSE06-D3(BJ)": -0.39, "rev-vdW-DF2": -0.36, "RPBE": 0.48, "ωB97M-V": -0.57}, "agreement": "The 4 methods with dispersion agree on the sign, and span 0.25 eV, or 41% of r²SCAN+rVV10's value. RPBE, without dispersion, has the opposite sign to r²SCAN+rVV10."}, {"quantity": "energy for the atom to leave with its ligands", "definition": "[the surface with 2 CF₃COO on its Al atom and 2 F fewer] → [the surface without its Al atom and 3 F] + AlF(CF₃COO)₂", "eV": {"r²SCAN+rVV10": 4.54, "HSE06-D3(BJ)": 4.0, "rev-vdW-DF2": 3.76, "RPBE": 1.68, "ωB97M-V": 4.39}, "agreement": "The 4 methods with dispersion agree on the sign, and span 0.78 eV, or 17% of r²SCAN+rVV10's value. RPBE, without dispersion, has the same sign as r²SCAN+rVV10."}, {"quantity": "energy for the atom to leave as its plain halide", "definition": "[the starting surface] → [the surface without its Al atom and 3 F] + AlF₃", "eV": {"r²SCAN+rVV10": 3.51, "HSE06-D3(BJ)": 3.19, "rev-vdW-DF2": 2.85, "RPBE": 1.82, "ωB97M-V": 3.32}, "agreement": "The 4 methods with dispersion agree on the sign, and span 0.66 eV, or 19% of r²SCAN+rVV10's value. RPBE, without dispersion, has the same sign as r²SCAN+rVV10."}, {"quantity": "energy of the whole removal from this site", "definition": "[the starting surface] + 2 CF₃COOH → [the surface without its Al atom and 3 F] + AlF(CF₃COO)₂ + 2 HF", "eV": {"r²SCAN+rVV10": 3.42, "HSE06-D3(BJ)": 3.12, "rev-vdW-DF2": 2.9, "RPBE": 2.04, "ωB97M-V": 3.26}, "agreement": "The 4 methods with dispersion agree on the sign, and span 0.52 eV, or 15% of r²SCAN+rVV10's value. RPBE, without dispersion, has the same sign as r²SCAN+rVV10."}, {"quantity": "energy of the whole removal from the bulk crystal", "definition": "[one Al atom's share of the bulk crystal] + 2 CF₃COOH → AlF(CF₃COO)₂ + 2 HF", "eV": {"r²SCAN+rVV10": 3.34, "HSE06-D3(BJ)": 3.06, "rev-vdW-DF2": 2.88, "RPBE": 2.04, "ωB97M-V": 3.2}, "agreement": "The 4 methods with dispersion agree on the sign, and span 0.46 eV, or 14% of r²SCAN+rVV10's value. RPBE, without dispersion, has the same sign as r²SCAN+rVV10."}], "notes": ["In the search for the surface with 1 CF₃COO on its Al atom and 1 F fewer, the learned potential met a form 0.56 eV below the given one, in which a ligand was no longer bonded to the reacting atom, and which DFT didn't calculate. That form was passed over, so the state may be metastable.", "With 1 CF₃COO, the Al atom has moved 4.6 Å from its site."], "states": {"about": "All of these are r²SCAN+rVV10's, unless a key names another method. An atom's number is its place in the cell, and a bonded neighbour is any atom within about 1.3 times the sum of the covalent radii. A slab's gap and edges are those of the whole thin slab at its k-points, surface states and underside included, so they aren't the material's own. Where a molecule has no bound empty level, its LUMO is a state of its box. The dipole is the whole cell's, and is positive where its positive end is on top. Numbers differ from state to state. Positions are those of the reacting atom, its ligands and their bonded neighbours, or of the atoms around a vacancy, with the vacuum along +z.", "each": [{"state": "the starting surface", "formula": "Al₄₉F₁₄₇", "bonded_neighbours_Å": {"Al193": "F195 1.63, F181 1.83, F196 1.84, F194 1.84, F183 1.85"}, "bonds_that_tie_it_to_the_surface_Å": {"Al193": [1.83, 1.84, 1.84, 1.85]}, "bader_charges_e": {"Al193": 2.64}, "gap_eV": {"r²SCAN+rVV10": 6.67, "HSE06-D3(BJ)": 8.11}, "band_edges_from_the_vacuum_eV": {"r²SCAN+rVV10": {"highest_filled": -9.94, "lowest_empty": -3.27}, "HSE06-D3(BJ)": {"highest_filled": -11.13, "lowest_empty": -3.02}}, "dipole_e_Å": 0.18, "positions_Å": "F181 3.50 0.83 16.38; F183 1.04 3.36 16.57; Al193 2.30 2.06 16.99; F194 1.07 0.82 16.41; F195 2.34 2.02 18.61; F196 3.59 3.25 16.41"}, {"state": "the surface with 1 CF₃COO on its Al atom and 1 F fewer", "formula": "Al₄₉C₂O₂F₁₄₉", "other_starts_relaxed_by_dft_lie_higher_by_eV": [0.3, 0.35, 0.36, 0.38], "bonded_neighbours_Å": {"Al193": "F195 1.62, F194 1.72, F178 1.76, O202 1.74"}, "bonds_that_tie_it_to_the_surface_Å": {"Al193": [1.72, 1.76]}, "ligands'_bonds_to_metal_atoms_Å": ["CF₃COO: O196–Al47 1.87, O202–Al193 1.74"], "rise_from_its_starting_place_Å": 0.5, "bader_charges_e": {"Al193": 2.63, "O196": -1.3, "O202": -1.4, "sum over the ligands": -0.85}, "gap_eV": {"r²SCAN+rVV10": 5.79, "HSE06-D3(BJ)": 7.45}, "dipole_e_Å": 0.51}, {"state": "the surface with 2 CF₃COO on its Al atom and 2 F fewer", "formula": "Al₄₉C₄O₄F₁₅₁", "other_starts_relaxed_by_dft_lie_higher_by_eV": [0.06, 0.06, 0.42], "bonded_neighbours_Å": {"Al192": "F193 1.63, F194 1.79, F181 1.86, O202 1.83, O195 1.91"}, "bonds_that_tie_it_to_the_surface_Å": {"Al192": [1.79, 1.86]}, "ligands'_bonds_to_metal_atoms_Å": ["CF₃COO: O195–Al192 1.91, F200–Al44 2.12, O201–Al45 1.84", "CF₃COO: O202–Al192 1.83, O208–Al47 1.85"], "rise_from_its_starting_place_Å": 0.49, "bader_charges_e": {"Al192": 2.63, "O195": -1.3, "O201": -1.35, "O202": -1.36, "O208": -1.34, "sum over the ligands": -1.73}, "gap_eV": {"r²SCAN+rVV10": 5.15, "HSE06-D3(BJ)": 6.68}, "band_edges_from_the_vacuum_eV": {"r²SCAN+rVV10": {"highest_filled": -9.43, "lowest_empty": -4.29}, "HSE06-D3(BJ)": {"highest_filled": -10.49, "lowest_empty": -3.81}}, "dipole_e_Å": 0.63, "positions_Å": "Al44 0.68 7.33 14.62; Al45 0.56 3.82 14.78; Al47 0.44 0.35 14.71; F181 3.63 1.00 16.42; Al192 3.24 2.48 17.47; F193 4.10 2.22 18.84; F194 4.32 3.38 16.36; O195 2.39 4.17 17.75; C196 1.36 4.74 17.34; C197 1.11 6.19 17.82; F198 -0.11 6.34 18.29; F199 2.00 6.65 18.64; F200 1.18 7.00 16.65; O201 0.48 4.31 16.56; O202 1.60 1.71 17.75; C203 0.98 0.64 17.57; C204 0.40 -0.05 18.83; F205 -0.82 -0.52 18.59; F206 0.34 0.79 19.86; F207 1.20 -1.07 19.15; O208 0.78 0.05 16.50"}, {"state": "CF₃COOH", "formula": "C₂HO₂F₃", "bonded_neighbours_Å": {"H1": "O2 0.97"}, "bader_charges_e": {"H1": 0.61, "O8": -1.18}}, {"state": "HF", "formula": "HF", "bonded_neighbours_Å": {"H1": "F2 0.92"}, "bader_charges_e": {"H1": 0.72, "F2": -0.72}}, {"state": "the surface without its Al atom and 3 F", "formula": "Al₄₈F₁₄₄", "bonded_neighbours_Å": {"F180": "Al35 1.66", "F192": "Al45 1.66", "Al45": "F192 1.66, F173 1.84, F169 1.84, F182 1.85, F174 1.86, F168 1.90", "Al34": "F150 1.73, F173 1.76, F149 1.76, F148 1.76, F152 1.76", "Al47": "F146 1.73, F65 1.75, F169 1.76, F145 1.76, F175 1.76", "F182": "Al16 1.76, Al45 1.85", "Al16": "F101 1.73, F102 1.75, F100 1.76, F182 1.76, F103 1.76"}, "gap_eV": {"r²SCAN+rVV10": 6.76, "HSE06-D3(BJ)": 8.2}, "dipole_e_Å": 0.0, "positions_Å": "Al16 -2.95 3.88 14.53; Al34 3.98 3.88 14.53; Al45 0.55 3.86 14.92; Al47 0.38 0.41 14.53; F180 3.59 0.81 16.50; F182 -1.21 4.09 14.41; F192 0.24 4.27 16.49"}, {"state": "AlF(CF₃COO)₂", "formula": "AlC₄O₄F₇", "bonded_neighbours_Å": {"Al1": "F2 1.64, O9 1.88, O10 1.88, O16 1.96, O3 1.96, C11 2.23, C4 2.23"}, "bader_charges_e": {"Al1": 2.59, "F2": -0.87, "O3": -1.28, "O9": -1.31, "O10": -1.31, "O16": -1.28}, "homo_lumo_gap_eV": {"r²SCAN+rVV10": 6.07, "HSE06-D3(BJ)": 7.51}, "positions_Å": "Al1 10.27 7.75 8.96; F2 11.50 7.01 8.17; O3 8.75 6.54 8.72; C4 8.23 7.50 8.11; C5 6.83 7.42 7.49; F6 6.04 8.34 8.05; F7 6.30 6.22 7.67; F8 6.91 7.67 6.18; O9 8.89 8.59 8.01; O10 10.22 7.78 10.84; C11 10.81 8.91 10.79; C12 11.16 9.63 12.10; F13 11.95 8.86 12.84; F14 10.03 9.87 12.78; F15 11.77 10.78 11.86; O16 11.09 9.39 9.67"}, {"state": "AlF₃", "formula": "AlF₃", "bonded_neighbours_Å": {"Al1": "F4 1.63, F3 1.63, F2 1.63"}, "bader_charges_e": {"Al1": 2.6, "F4": -0.87}}]}, "run_times": ["r²SCAN+rVV10 relaxation in our DFT code, with the learned potential PET-MAD choosing the steps, 12 runs (192 to 208 atoms): 95 to 640 s each on 16 vCPUs (AMD EPYC, AMD EPYC 9755, Intel Xeon).", "r²SCAN+rVV10 single point in our DFT code, with a search for lower electronic states, 12 runs (192 to 208 atoms): 101 to 245 s each on 16 vCPUs (AMD EPYC, AMD EPYC 9755, Intel Xeon).", "search for low forms with the learned potential PET-MAD and D3(BJ), 7 runs (192 to 208 atoms): 3,117 to 7,269 s each on 16 vCPUs (AMD EPYC).", "search for low forms with the learned potential PET-MAD and D3(BJ) (196 atoms): 4,768 s on 32 vCPUs (AMD EPYC).", "rev-vdW-DF2 single point in our DFT code, with a search for lower electronic states, 5 runs (192 to 208 atoms): 75 to 204 s each on 16 vCPUs (AMD EPYC, AMD EPYC 9755).", "RPBE single point in our DFT code, with a search for lower electronic states, 5 runs (192 to 208 atoms): 63 to 253 s each on 16 vCPUs (AMD EPYC, AMD EPYC 9755, Intel Xeon).", "HSE06-D3(BJ) single point in our DFT code, with a search for lower electronic states (196 atoms): 17 s on one H200.", "ωB97M-V single point in our DFT code, with a search for lower electronic states (196 atoms): 52 s on one H200.", "HSE06-D3(BJ) single point in our DFT code, with a search for lower electronic states, 2 runs (202 to 208 atoms): 20 to 22 s each on one H100.", "ωB97M-V single point in our DFT code, with a search for lower electronic states, 2 runs (202 to 208 atoms): 56 to 78 s each on one H100.", "search for a molecule's low forms with the learned potential OrbMol-v2, 4 runs (2 to 16 atoms): 16 to 84 s each on 8 vCPUs (AMD EPYC).", "r²SCAN+rVV10 relaxation of a molecule in our DFT code, with the learned potential OrbMol-v2 choosing the steps, 4 runs (2 to 16 atoms): 12 to 33 s each on 16 vCPUs (AMD EPYC).", "r²SCAN+rVV10 single point of a molecule in our DFT code, with a search for lower electronic states, 3 runs (2 to 8 atoms): 29 to 38 s each on 8 vCPUs (AMD EPYC).", "rev-vdW-DF2 single point of a molecule in our DFT code, with a search for lower electronic states, 3 runs (2 to 8 atoms): 18 to 27 s each on 8 vCPUs (AMD EPYC).", "RPBE single point of a molecule in our DFT code, with a search for lower electronic states, 3 runs (2 to 8 atoms): 9 to 14 s each on 8 vCPUs (AMD EPYC).", "HSE06-D3(BJ) single point of a molecule in our DFT code, with a search for lower electronic states (8 atoms): 15 s on one H200.", "ωB97M-V single point of a molecule in our DFT code, with a search for lower electronic states (8 atoms): 19 s on one H200.", "HSE06-D3(BJ) single point of a molecule in our DFT code, with a search for lower electronic states, 2 runs (2 to 4 atoms): 19 to 20 s each on 8 vCPUs (AMD EPYC).", "ωB97M-V single point of a molecule in our DFT code, with a search for lower electronic states, 2 runs (2 to 4 atoms): 63 to 66 s each on 8 vCPUs (AMD EPYC).", "HSE06-D3(BJ) single point in our DFT code, with a search for lower electronic states, 2 runs (192 atoms): 418 to 428 s each on 16 vCPUs (AMD EPYC).", "ωB97M-V single point in our DFT code, with a search for lower electronic states, 2 runs (192 atoms): 1,727 to 2,219 s each on 16 vCPUs (AMD EPYC).", "r²SCAN+rVV10 single point of a molecule in our DFT code, with a search for lower electronic states (16 atoms): 55 s on 16 vCPUs (AMD EPYC).", "rev-vdW-DF2 single point of a molecule in our DFT code, with a search for lower electronic states (16 atoms): 49 s on 16 vCPUs (Intel Xeon).", "RPBE single point of a molecule in our DFT code, with a search for lower electronic states (16 atoms): 25 s on 16 vCPUs (AMD EPYC).", "HSE06-D3(BJ) single point of a molecule in our DFT code, with a search for lower electronic states (16 atoms): 80 s on 16 vCPUs (Intel Xeon 6975P-C).", "ωB97M-V single point of a molecule in our DFT code, with a search for lower electronic states (16 atoms): 98 s on 16 vCPUs (AMD EPYC).", "r²SCAN+rVV10 single point of the bulk crystal in our DFT code, with a search for lower electronic states (8 atoms): 4 s on 16 vCPUs (AMD EPYC).", "rev-vdW-DF2 single point of the bulk crystal in our DFT code, with a search for lower electronic states (8 atoms): 4 s on 16 vCPUs (AMD EPYC).", "RPBE single point of the bulk crystal in our DFT code, with a search for lower electronic states (8 atoms): 3 s on 16 vCPUs (AMD EPYC).", "HSE06-D3(BJ) single point of the bulk crystal in our DFT code, with a search for lower electronic states (8 atoms): 42 s on 16 vCPUs (AMD EPYC).", "ωB97M-V single point of the bulk crystal in our DFT code, with a search for lower electronic states (8 atoms): 23 s on one H200."]}